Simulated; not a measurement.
{"formula": "ScMg3Cu8", "space_group": "R3m", "property": "orbital make-up of the electronic states", "method": {"name": "r²SCAN, with Löwdin's projections of the states", "program": "our DFT code", "known_error": "In our tests on 61 crystals, our DFT code and VASP agreed within 0.05 eV on a centre and 1 point on a share nine times in ten, but another choice of orbitals often changes a share by 10 to 60% of itself, and typically moves a centre by 0.1 eV, or by 0.3 for an early metal's d and 0.7 for a metal's p."}, "notes": ["Our DFT code projects the states on free atoms' orbitals, made orthogonal by Löwdin's method, and our own script averages over energy, so counts and shares are approximate.", "A shell's centre is the mean energy of the middle 80% of its filled states, over all its element's atoms, and its marks are the means around their 10% and 90% points. Its count includes its share of the bonds, so a formally empty shell has one too.", "Energies are from the Fermi level, and states are counted down to −12 eV, or −17 for Sc 3d. A shell may have gaps between its marks, so its centre is a mean and needn't be a level. Weight in a distant band can pull a mark far out, and the centre too.", "Densities of states are of both spins, and are converged to about 5%, except beside narrow peaks and in dips. Those at the Fermi level are averaged over about 0.1 eV, so beside a steep edge they take in its tail.", "The d shell of Sc is wide enough to take in part of the neighbours' states, so its weight in the filled states and at the Fermi level can be too high."], "caution": "Some of these results are doubtful; see the notes after them.", "structure": {"cell": {"a": 4.931, "c": 24.254}, "sites": [["Sc", "3a", 0, 0, 0], ["Mg", "3a", 0, 0, 0.1264], ["Mg", "3a", 0, 0, 0.4982], ["Mg", "3a", 0, 0, 0.6215], ["Cu", "3a", 0, 0, 0.3116], ["Cu", "3a", 0, 0, 0.8119], ["Cu", "9b", 0.1666, 0.8334, 0.8953], ["Cu", "9b", 0.1673, 0.8327, 0.395]], "relaxed_in": "r²SCAN", "starting_structure": "a calculated one from the Alexandria database"}, "values": {"filled_shells": {"Sc 3d": {"electrons_per_atom": 2.1, "centre_eV": -2.13, "lower_mark_eV": -4.9, "upper_mark_eV": -0.1}, "Cu 3d": {"electrons_per_atom": 9.8, "centre_eV": -3.21, "lower_mark_eV": -4.4, "upper_mark_eV": -2.1}}, "states_at_the_fermi_level_per_eV_per_atom": 0.55, "mean_states_per_eV_per_atom_in_ranges_from_the_fermi_level": {"−1.5 to 0 eV": 0.39, "−0.3 to 0 eV": 0.5, "0 to 0.3 eV": 0.51, "0 to 1.5 eV": 0.39}, "shares_at_the_fermi_level_percent": {"Sc 3d": 25, "Cu 3d": 17, "the rest": 59}, "states_at_the_fermi_level_per_eV_per_atom_of_its_element": {"Sc 3d": 1.61, "Cu 3d": 0.14}}, "ground_state": {"method": "r²SCAN", "program": "our DFT code", "energy_above_hull_meV_per_atom": 5, "magnetic_order": "none"}, "notes_on_the_results": {"notes": ["Within 1.5 eV of the Fermi level the density of states, per eV and atom and averaged over about 0.1 eV, is highest (0.55) at the Fermi level. Within 1.5 eV of the Fermi level it is lowest (0.22) at +0.60 eV.", "The rest of the states lies in shells that aren't named, such as most elements' outer s, or in no orbital, as between the atoms. At the Fermi level it is so large that the named shells are a poor description. Most metals' empty p shells aren't projected on, so their neighbours' counts and shares take in part of that weight."]}, "run_times": {"this_property": ["Our DFT code, r²SCAN single point with density of states (12 atoms, 9×9×9 k-mesh, 16×16×16 k-mesh for the density of states): 85 s on 16 vCPUs (AMD EPYC)."]}}